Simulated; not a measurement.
{"formula": "TlSc(SeO4)2", "space_group": "C2/m", "property": "relaxed structure and formation energy", "method": {"name": "r²SCAN", "program": "our DFT code", "known_error": "On oxides and halides in our tests, it missed measured formation enthalpies by 0.07 eV per atom and volumes by 1% on average. Its competing phases and elements may have used any of our builds. Put on one zero, their energies agreed within 0.13 meV per atom in nine of ten, but about one magnetic run in fifty ended in another state."}, "notes": ["A learned potential took the relaxation's first steps, and DFT finished it. No distortion of lower symmetry was looked for, except any that an order of spins or orbitals brings, so the crystal may be unstable against one.", "The values with spin–orbit coupling rest on a further run, with no atom moved. All the others leave it out. In our tests on six compounds, our DFT code and VASP differed by 0.01 eV per atom on average in the coupling's effect on the formation energy.", "The hull is built from a list of measured and predicted phases of these elements, in the same method. Most of those were relaxed by a learned potential and then loosely by DFT, which in a few left the potential's cell as it was.", "In our tests the cohesive energies of 22 transition metals missed by 0.4 eV per atom on average, and a compound carries its elements' errors in proportion.", "Without spin–orbit coupling, which lowers free atoms of Tl, Pb, Bi and Po, the cohesive energy is too high.", "A label such as O1 counts that element's sites, in the structure's order.", "Our list of phases has no other structure of this formula, so none was compared.", "The gap in r²SCAN is typically 20 to 30% too narrow, by our tests."], "structure": {"cell": {"a": 8.709, "b": 5.572, "c": 8.301, "beta": 94.68}, "sites": [["Tl", "2a", 0, 0, 0], ["Sc", "2c", 0, 0, 0.5], ["Se", "4i", 0.3717, 0, 0.7049], ["O", "4i", 0.2346, 0, 0.5566], ["O", "4i", 0.3119, 0, 0.8841], ["O", "8j", 0.0195, 0.2607, 0.3188]], "relaxed_in": "r²SCAN", "before_relaxation": {"source": "a calculated one from the Alexandria database", "space_group": "C2/m", "cell": {"a": 8.934, "b": 5.628, "c": 8.483, "beta": 93.58}, "sites": [["Tl", "2a", 0, 0, 0], ["Sc", "2c", 0, 0, 0.5], ["Se", "4i", 0.3655, 0, 0.7045], ["O", "4i", 0.2284, 0, 0.561], ["O", "4i", 0.3081, 0, 0.8848], ["O", "8j", 0.0266, 0.2591, 0.3212]]}}, "values": {"formation_energy_eV_per_atom": -1.455, "energy_above_hull_meV_per_atom": 0, "cohesive_energy_eV_per_atom": 4.28, "band_gap_eV": 4.05, "gap_is_direct": false, "least_direct_gap_eV": 4.22, "density_g_per_cm3": 4.43, "volume_Å3_per_atom": 16.73, "magnetic_order": "none", "formation_energy_with_spin_orbit_eV_per_atom": -1.436, "band_gap_with_spin_orbit_eV": 4.04, "least_direct_gap_with_spin_orbit_eV": 4.2, "dimensions_of_bonding": 3, "is_polar": false, "nearest_neighbours_Å": {"Se–O": 1.62, "Sc–O": 2.06, "Tl–O": 2.95}, "neighbours": {"Tl": "10 O (2 at 2.95, 4 at 3.01 and 4 at 3.33 Å)", "Sc": "6 O (2 at 2.06 and 4 at 2.11 Å) [ScO₆ octahedron]", "Se": "4 O (1 at 1.62, 1 at 1.64 and 2 at 1.66 Å) [SeO₄ tetrahedron, angles 107 to 115°]", "O1": "1 Se at 1.64 Å and 1 Sc at 2.06 Å (Se–O–Sc 145°)", "O2": "1 Se at 1.62 Å and 3 Tl (1 at 2.95 and 2 at 3.33 Å)", "O3": "1 Se at 1.66 Å, 1 Sc at 2.11 Å (Se–O–Sc 136°) and 1 Tl at 3.01 Å"}, "lowest_mixture_of_other_formulas": [{"formula": "Sc2(SeO4)3", "space_group": "P2_1/c", "share_of_atoms": 0.708, "formation_energy_eV_per_atom": -1.654, "structure_is_from": "the Materials Project"}, {"formula": "Tl2SeO4", "space_group": "P2_12_12_1", "share_of_atoms": 0.292, "formation_energy_eV_per_atom": -0.91, "structure_is_from": "the Materials Project"}], "energy_above_that_mixture_meV_per_atom": -18}, "repeats": [{"of": "relaxation and ground state", "report": ["VASP relaxed TlSc(SeO₄)₂ again in r²SCAN, from our DFT code's structure but with its own starting spins, with VASP's own PAW files and energies of the elements. Our DFT code's values are in brackets.", "It has space group C2/m, with a = 8.711 Å (8.709 Å), b = 5.576 Å (5.572 Å), c = 8.296 Å (8.301 Å), β = 94.74° (94.68°), and no atom shifted by more than 0.007 Å within the cell.", "Formation energy: −1.456 eV per atom (−1.455).", "Volume: 16.73 Å³ per atom (16.73).", "Gap: 4.00 eV (4.05)."], "run_times": {"this_calculation": ["The learned potential PET-OMat, finite-difference Hessian to precondition DFT's relaxation, 2 runs (12 atoms): 9 s each on 4 vCPUs (Intel Xeon)."]}}], "notes_on_the_results": {"notes": ["Through its 10 O, Tl shares edges with 6 Tl, 2 Sc and 4 Se, and corners with 2 Se. Through its 6 O, Sc shares edges with 2 Tl, and corners with 6 Se. Through its 4 O, Se shares edges with 2 Tl, and corners with 1 Tl and 3 Sc.", "The formation energy is relative to hcp Tl, hcp Sc (ferromagnetic in r²SCAN, unlike the real metal; the moments lower that metal by about 40 meV per Sc atom), trigonal Se and O₂ molecules.", "The relaxed crystal is itself among the listed phases, one from Alexandria.", "No moments survive from a start with parallel spins.", "The band gap is indirect, from the zone-boundary point k = (0.5, 0.5, −0.5) to the zone-boundary point k = (1, 0, −0.5). The least direct gap lies at the zone-boundary point k = (1, 0, −0.5). Here k is in the reciprocal axes of the conventional cell."]}, "run_times": {"relaxation_and_ground_state": ["The learned potential PET-MAD, first guess at the structure, which DFT may not use (12 atoms): 8 s on 4 vCPUs (AMD EPYC).", "Our DFT code, r²SCAN single point, 2 runs (12 atoms): 9 s (30 k-points) and 19 s (48 k-points, spin-polarised) on 4 vCPUs (Intel Xeon).", "Our DFT code, r²SCAN relaxation (12 atoms, 48 k-points, 8 steps): 19 s on 4 vCPUs (Intel Xeon).", "Our DFT code, r²SCAN relaxation (12 atoms, 196 k-points, 2 steps): 10 s on 16 vCPUs (Intel Xeon).", "Our DFT code, r²SCAN single point with band energies (12 atoms, 48 k-points, bands at 104 k-points): 5 s on 16 vCPUs (Intel Xeon).", "Our DFT code, r²SCAN single point with band energies, 2 runs (12 atoms, 48 k-points): 13 s (bands at 15 k-points) and 18 s (bands at 38 k-points) on 4 vCPUs (Intel Xeon).", "Our DFT code, r²SCAN+SOC single point with band energies (12 atoms, 30 k-points, bands at 12 k-points): 4 s on 16 vCPUs (AMD EPYC).", "Together these used 11 vCPU-minutes."]}}